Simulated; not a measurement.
{"series": "C at the asymmetric 31° boundary (-5 -3 4)/(-3 2 1) of CuAl2 (θ phase)", "what_changes": "the coverage", "about": "These values are gathered from the members' own records, and the series may have further members that aren't given here. A pair of members is compared in the methods that have both. The methods disagree on it if two put it in opposite orders, each by more than any stated margin, and it's otherwise too close to tell if one is within that margin. Signs are counted likewise. A percentage is null where the mean size is within the margin. Agreement between methods doesn't show that they're right.", "quantities": [{"quantity": "the added specific resistance at 300 K, in fΩ m²", "methods_and_checks": ["Plane-wave DFT, of one flat boundary in a small repeat, which r²SCAN relaxed from learned potentials' proposals. Clean, it has about 1.0 fΩ m² in r²SCAN. A resistance is from the Landauer transmission, and leaves out the perfect crystals' ballistic one. We found no usable measurement of what a known amount of an impurity adds to a boundary's resistance. On elemental metals' clean boundaries this method missed its lab check, as in earlier studies, since real polycrystals resisted up to several times as much. These energies haven't been compared with measurements."], "members": [{"member": "1.81 per nm²", "r²SCAN": 0.159, "PBEsol": 0.159, "LAK": 0.16}, {"member": "3.63 per nm²", "note": "The host has changed its form, which the added resistance includes. With the guests taken out again, r²SCAN relaxes it to 0.85 eV a repeat above the clean form, where it has 1.03 fΩ m² against the clean form's 0.999. Fewer than two of the independent searches ended on a form that r²SCAN puts within 0.03 J/m² of this one, so a lower one may well exist. ", "r²SCAN": 0.234, "PBEsol": 0.225, "LAK": 0.238}, {"member": "5.44 per nm²", "note": "The host has changed its form, which the added resistance includes. With the guests taken out again, r²SCAN relaxes it to 1.22 eV a repeat above the clean form, where it has 0.985 fΩ m² against the clean form's 0.999. Fewer than two of the independent searches ended on a form that r²SCAN puts within 0.03 J/m² of this one, so a lower one may well exist. ", "r²SCAN": 0.367, "PBEsol": 0.345, "LAK": 0.376}], "agreement": {"margin": 0.02, "all methods": {"on_each_member's_sign": {"agree": 3, "disagree": 0}, "on_each_pair's_order": {"agree": 3, "disagree": 0}}, "PBEsol against r²SCAN": {"on_each_member's_sign": {"agree": 3, "disagree": 0}, "on_each_pair's_order": {"agree": 3, "disagree": 0}, "mean_difference": -0.0103, "mean_absolute_difference_as_percent_of_the_mean_size": 4.1, "mean_absolute_difference_in_changes_between_members_as_percent_of_their_mean_size": 10.6}, "LAK against r²SCAN": {"on_each_member's_sign": {"agree": 3, "disagree": 0}, "on_each_pair's_order": {"agree": 3, "disagree": 0}, "mean_difference": 0.00467, "mean_absolute_difference_as_percent_of_the_mean_size": 1.8, "mean_absolute_difference_in_changes_between_members_as_percent_of_their_mean_size": 3.8}}}, {"quantity": "the segregation energy from the bulk, in eV for each guest, which favours the boundary if negative", "methods_and_checks": ["Plane-wave DFT, of one flat boundary in a small repeat, which r²SCAN relaxed from learned potentials' proposals. Clean, it has about 1.0 fΩ m² in r²SCAN. A resistance is from the Landauer transmission, and leaves out the perfect crystals' ballistic one. We found no usable measurement of what a known amount of an impurity adds to a boundary's resistance. On elemental metals' clean boundaries this method missed its lab check, as in earlier studies, since real polycrystals resisted up to several times as much. These energies haven't been compared with measurements."], "members": [{"member": "1.81 per nm²", "r²SCAN": -0.8, "PBEsol": -0.73, "RPBE": -0.69}, {"member": "3.63 per nm²", "note": "The host has changed its form, which the added resistance includes. With the guests taken out again, r²SCAN relaxes it to 0.85 eV a repeat above the clean form, where it has 1.03 fΩ m² against the clean form's 0.999. Fewer than two of the independent searches ended on a form that r²SCAN puts within 0.03 J/m² of this one, so a lower one may well exist. ", "r²SCAN": -0.66, "PBEsol": -0.6, "RPBE": -0.53}, {"member": "5.44 per nm²", "note": "The host has changed its form, which the added resistance includes. With the guests taken out again, r²SCAN relaxes it to 1.22 eV a repeat above the clean form, where it has 0.985 fΩ m² against the clean form's 0.999. Fewer than two of the independent searches ended on a form that r²SCAN puts within 0.03 J/m² of this one, so a lower one may well exist. ", "r²SCAN": -0.68, "PBEsol": -0.63, "RPBE": -0.56}], "agreement": {"margin": 0.1, "all methods": {"on_each_member's_sign": {"agree": 3, "disagree": 0}, "on_each_pair's_order": {"agree": 1, "disagree": 0, "too_close_to_tell": 2}}, "PBEsol against r²SCAN": {"on_each_member's_sign": {"agree": 3, "disagree": 0}, "on_each_pair's_order": {"agree": 1, "disagree": 0, "too_close_to_tell": 2}, "mean_difference": 0.06, "mean_absolute_difference_as_percent_of_the_mean_size": 8.4, "mean_absolute_difference_in_changes_between_members_as_percent_of_their_mean_size": null}, "RPBE against r²SCAN": {"on_each_member's_sign": {"agree": 3, "disagree": 0}, "on_each_pair's_order": {"agree": 2, "disagree": 0, "too_close_to_tell": 1}, "mean_difference": 0.12, "mean_absolute_difference_as_percent_of_the_mean_size": 16.8, "mean_absolute_difference_in_changes_between_members_as_percent_of_their_mean_size": null}}}]}